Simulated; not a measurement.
{"formula": "AuGaS2", "space_group": "Cc", "property": "point defect", "of": {"defect": "Cl on S's site", "site": ["S", "4a", 0.2568, 0.1706, 0.7707]}, "method": {"name": "HSE06 supercell at one k-point, with the atoms held where r²SCAN left them after a search in PBEsol, and corrected for its size", "program": "VASP 6.6.1, with our DFT code for the band gap and the permittivities, and pydefect 0.10.1 for the correction"}, "notes": ["Only the nearest neighbours are listed, so longer bonds may be left out.", "The remaining notes are on the crystal's structure and ground state.", "The gap in r²SCAN is typically 20 to 30% too narrow, by our tests.", "With spin–orbit coupling a gap in r²SCAN is usually too narrow, so it needn't be nearer the real one than the gap without."], "caution": "Some of these results are doubtful; see the notes after them.", "structure": {"cell": {"a": 8.648, "b": 8.611, "c": 6.265, "beta": 131.18}, "sites": [["Au", "4a", 0, 0.0125, 0], ["Ga", "4a", 0.0865, 0.3797, 0.4597], ["S", "4a", 0.1691, 0.38, 0.1793], ["S", "4a", 0.2568, 0.1706, 0.7707]], "relaxed_in": "r²SCAN", "starting_structure": "a calculated one from the Alexandria database"}, "values": {"host_band_gap_eV": 2.15, "stable_charges": null, "transition_levels": [{"charges": "+1/-1", "above_valence_band_eV": null, "below_conduction_band_eV": null}]}, "ground_state": {"method": "r²SCAN", "program": "our DFT code", "energy_above_hull_meV_per_atom": 34, "magnetic_order": "none"}, "notes_on_the_results": {"notes": ["Charges from +1 to −1 were calculated, in a supercell of 48 atoms whose images lie 10.6 Å apart. There, at one mean-value k-point, away from Γ, VASP relaxed 13 defect structures with PBEsol, and then, with r²SCAN, the best at each charge that the defect held. A relaxation stops, often at its first step in the second functional, once it is predicted to gain under 4 meV more in the first or 8 meV in the second, and that gain is counted. One that runs out of steps may have up to 50 meV left. The size correction (after Kumagai and Oba) uses a static permittivity of 8.5 to 10.8 by axis. Of two sites it is on the one that is lowest at a charge of +1, by 0.25 eV in PBEsol. Its other charges were started only there, and on another site its levels may differ.", "VASP then ran HSE06 on four of the defect's structures and on the perfect cell, with the atoms held. Those are the states that were stable in r²SCAN or might become so, and the hybrid hasn't tested any other charge. The valence-band top is the perfect cell's highest level, moved by r²SCAN's step from its k-point to the true top, and the gap of 2.1 eV is HSE06's by our DFT code. These values leave out spin–orbit coupling, which narrows the ground state's gap by 0.15 eV.", "As the Fermi level rises through the gap, the defect's charge seems to go from +1 to −1. (+1/−1) isn't settled: at a charge of 0, the study in r²SCAN, with self-interaction taken out, traps its electron, and the hybrid binds it less than that study does, and by under 0.6 eV if at all, on a structure from that study. Whatever that state's energy, the charges +1 and −1 cross 1.43 eV above the valence-band top and 0.72 eV below the conduction-band bottom, so the donor level is at least that deep. The charge of −1 may not be stable at all, since the state at a charge of 0 may lie lower.", "Counting from the valence-band top, the study from r²SCAN's energies, in the same gap, has (+1/−1) at 1.30 eV.", "At a charge of +1, it has 1 Au at 2.36 Å and 2 Ga at 2.54 to 2.59 Å, where S had 2 Ga at 2.30 to 2.33 Å and 1 Au at 2.31 Å, and lies 0.3 Å off the site. At a charge of −1, it has 1 Ga at 2.23 Å and 1 Au at 2.75 Å, where S had 2 Ga at 2.30 to 2.33 Å and 1 Au at 2.31 Å (of which 1 Ga is now 3.33 Å away), and lies 1.1 Å off the site, and one Au atom has moved 0.8 Å off its site.", "These further numbers aren't settled. A state at a charge of 0 isn't counted, since a carrier is bound less than in r²SCAN with its self-interaction taken out. If it is counted, then by HSE06's own states, at +1, 0 and −1, the metastable (+1/0) lies 0.42 eV below the conduction-band bottom.", "The remaining notes are on the crystal's structure and ground state.", "Learned potentials relaxed some other structures of this formula and put them higher, and DFT didn't calculate them, so one may still be lower."], "on_the_method": {"known_error": "Twenty donors' levels were 0.13 eV from measured ones on average, but the eight deeper than 0.1 eV were 0.3 off and the worst 1.2."}}, "run_times": {"this_property": ["Our DFT code, r²SCAN single point (8 atoms, 60 k-points): 22 s on 4 vCPUs (Intel Xeon).", "Our DFT code, HSE06 single point with band energies (8 atoms, 60 k-points, bands at 4 k-points): 75 s on 16 vCPUs (Intel Xeon).", "Our DFT code, r²SCAN single point with band energies (8 atoms, 5×5×5 k-mesh, bands at 4 k-points): 6 s on 4 vCPUs (AMD EPYC).", "Our DFT code, r²SCAN DFPT Γ-point phonons, permittivity and Born charges with their ground state (8 atoms, 100 k-points, further k-points of its own for the field's response): 90 s on 16 vCPUs (Intel Xeon).", "pydefect, finite-size charge corrections, 21 runs: 2 to 3 s each on 4 vCPUs (AMD EPYC), summing to 44 s.", "Its runs, timed or not, include those on the perfect crystal, and the semilocal search for the defect's structures."]}}